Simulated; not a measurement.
{"material": "amorphous SiO₂/largely crystalline HfO₂ with an oxide layer of 75% Al and 25% Pb", "family": "dipole layers between amorphous silica and largely crystalline hafnia", "design": {"dopant": "Pb", "codopant": "Al", "share": 75}, "added_cations_1e14_per_cm2": {"Al": 5.44, "Pb": 1.81}, "method": "Learned potentials made this structure. NEP89 quenched the two films, and PET-MAD relaxed them, and then, with every mass set to 25 u, melted the middle of the stack at 5000 K, held it at 3200 K for 4.5 ps, cooled it to 1400 K in 9 ps and then to 100 K, and relaxed it. r²SCAN at 500 eV (PAW, Γ point, dipole correction) then relaxed it for up to 12 steps, towards 0.12 eV/Å. Atoms tagged 0 stayed where the potentials put them, and those tagged 2 moved as one body. The undoped stacks' and crystalline oxides' values were calculated beforehand in the DFT code, with the same PAW files. A threshold shift is the vacuum step of a blank, which is the same stack with a layer of HfO₂, less this stack's.", "check_against_measurements": "This method missed its check: for six elements, differences between mean shifts were 0.32 V off, where 0.25 was allowed and predicting no change gives 0.44. That supports a large change's direction, and not its size. The other quantities are unchecked. Measured with Al alone, in other stacks: +40 mV for each 10¹⁴/cm² (Suarez-Segovia et al., IEEE Electron Device Letters), and +0.12 V for 0.56 nm of its oxide (Zheng et al., IEEE Transactions on Electron Devices, 2022). No measured shift was compared for Pb.", "limits": "There is no silicon channel, gate metal or fixed charge, and the layer was put at the interface by hand. The potentials have no explicit long-range electrostatics. PET-MAD's energies favour large dipoles more than r²SCAN's do, so it probably exaggerates differences between layers. The slab's free faces can set its gap. The melt's height is fixed by an assumed volume for each oxide, which the added thickness mostly repeats.", "note": "This is one small glass. Its step scatters from glass to glass by 0.6 to 1.2 V, depending on the layer, so only the mean of many is a prediction. A state's shares are as the DFT code divides it among the atoms, and another division would give other shares.", "zero_of_the_shifts": "The blank only adds HfO₂ to HfO₂, which should shift nothing, yet its vacuum step lies 0.26 ± 0.05 V from that of the stack with no layer, for an unknown cause. So the zero of these shifts is unsure by about that much, and those from the blank were mostly more negative than the measured ones. This layer's mean shift is negative from the blank and positive from the stack with no layer, so the calculation doesn't show which way it moves a threshold.", "threshold_shift_of_all_cells_V": {"mean": -0.208, "standard_error": 0.081, "cells": 128, "mean_from_the_stack_with_no_layer": 0.057}, "r2SCAN": {"vacuum_step_hafnia_less_silica_eV": -0.998, "slab_gap_eV": 3.308, "highest_filled_state_shares": {"O": 0.96, "Si": 0.0, "Hf": 0.04, "Al": 0.0, "Pb": 0.0}, "lowest_empty_state_shares": {"O": 0.42, "Si": 0.0, "Hf": 0.05, "Al": 0.01, "Pb": 0.51}, "threshold_shift_V": -0.793, "largest_force_left_eV_per_angstrom": 0.085, "dopants": {"Al": {"effective_coordination_number": 4.07, "oxygen_bond_angstrom": 1.783, "share_of_its_oxygens_on_Si": 0.53, "share_of_its_oxygens_on_Hf": 0.47}, "Pb": {"effective_coordination_number": 3.11, "oxygen_bond_angstrom": 2.372, "share_of_its_oxygens_on_Si": 0.17, "share_of_its_oxygens_on_Hf": 0.67}}, "Si_O_Si_bridges": 42, "oxygens_on_one_Si": 12, "O_O_bonds": 0}, "structure_from_the_learned_potentials": {"cell_angstrom": [10.5, 10.5, 29.0], "elements": "O O Si O Si O Si O O O O Si O Si O O Si O O O O O O Si O O O O Si O O O Si Si Si O O Si O O Si O Si O O Si Si O O Si O Si Si O Si Si O O O O O O O O O O O Si O O Si Si Hf O O Hf O Hf Hf O O O O O O Hf O Hf O O O O O Hf Hf O Hf Hf O O Hf Hf O O Hf Hf Hf O O Hf O Hf O O O O O O Hf Hf O O O Hf O Hf O O O O O O O O O O O O Hf O O O Hf Hf O O O O Al Al Al O Al O O O Al Al Pb Pb O O O", "tags": "1110001100010010101011111100111101111010010011000101000010111001101101012222221122122222112122221221112112112121112222121212112111211111211211211111111111111111111", "positions_angstrom": [[7.084, 2.739, 10.376], [3.15, 5.495, 10.211], [9.548, 5.318, 11.453], [10.055, 2.446, 9.102], [4.059, 4.326, 6.152], [10.076, 6.903, 7.943], [2.416, 6.87, 10.803], [6.535, 0.808, 12.048], [9.13, 8.247, 6.065], [6.52, 6.773, 7.907], [8.006, 0.011, 5.997], [4.577, 9.072, 10.584], [5.602, 4.932, 6.086], [1.937, 6.441, 5.844], [1.15, 7.18, 9.852], [5.473, 0.71, 6.734], [6.017, 5.628, 12.088], [7.048, 4.171, 8.139], [7.157, 6.769, 12.14], [9.766, 10.467, 7.85], [8.74, 0.72, 10.433], [5.526, 7.987, 9.906], [3.193, 8.294, 10.566], [3.78, 1.358, 9.556], [4.309, 2.928, 9.646], [9.686, 6.923, 11.65], [3.003, 5.303, 5.306], [2.064, 6.485, 7.469], [7.716, 1.626, 11.358], [6.573, 4.393, 13.046], [1.874, 3.379, 9.312], [4.733, 6.343, 12.733], [3.913, 1.186, 6.578], [8.292, 7.743, 11.508], [7.092, 4.22, 9.787], [5.066, 9.054, 12.164], [0.332, 4.51, 10.918], [9.46, 9.825, 6.36], [5.902, 5.063, 10.551], [7.665, 1.368, 8.191], [1.809, 9.397, 6.101], [8.093, 7.918, 9.904], [6.841, 5.403, 7.083], [6.835, 9.361, 8.11], [8.144, 9.077, 12.364], [0.573, 3.074, 10.186], [6.793, 7.977, 8.965], [0.389, 10.054, 5.576], [3.007, 0.001, 5.869], [6.124, 10.144, 15.801], [3.948, 2.685, 5.86], [3.278, 4.178, 9.21], [1.074, 7.456, 8.304], [0.328, 6.162, 5.539], [9.141, 1.09, 8.866], [9.542, 6.713, 6.417], [1.962, 1.197, 13.456], [3.537, 4.511, 7.632], [4.721, 0.005, 9.798], [4.881, 0.662, 15.961], [8.437, 4.966, 10.324], [3.166, 1.264, 8.024], [1.465, 8.93, 7.664], [0.61, 2.002, 11.409], [1.883, 6.946, 12.327], [2.218, 7.992, 5.339], [8.394, 2.416, 12.629], [8.042, 3.78, 13.439], [8.254, 5.712, 6.304], [2.844, 1.13, 10.843], [6.946, 0.243, 7.24], [1.656, 0.838, 11.884], [9.866, 8.825, 23.257], [2.863, 2.327, 21.688], [8.112, 4.731, 23.684], [8.115, 0.917, 22.168], [9.861, 2.33, 21.685], [4.614, 0.917, 22.172], [4.679, 10.257, 18.566], [3.084, 8.961, 17.678], [2.863, 7.575, 21.672], [1.114, 9.969, 23.689], [9.052, 2.043, 17.702], [8.118, 9.974, 23.689], [9.865, 5.048, 21.869], [6.365, 8.826, 23.261], [6.363, 10.302, 21.879], [1.116, 6.163, 22.152], [6.461, 6.152, 17.529], [8.072, 7.682, 15.664], [4.611, 9.973, 23.694], [10.436, 4.07, 18.267], [9.87, 7.576, 21.669], [2.865, 3.581, 23.27], [6.364, 3.584, 23.265], [8.112, 2.288, 23.641], [3.009, 7.52, 19.527], [9.863, 3.582, 23.267], [9.866, 10.302, 21.873], [3.162, 1.039, 18.101], [3.104, 7.734, 16.146], [9.906, 8.269, 15.955], [4.616, 2.286, 23.645], [5.527, 3.778, 18.54], [6.359, 2.278, 19.61], [1.115, 0.916, 22.167], [9.776, 7.71, 19.605], [1.158, 8.857, 19.399], [1.114, 7.527, 23.627], [9.694, 3.257, 16.233], [1.115, 4.725, 23.685], [1.372, 10.455, 18.204], [7.643, 0.122, 15.999], [10.148, 9.908, 17.088], [6.364, 5.049, 21.864], [8.117, 7.533, 23.623], [6.36, 2.328, 21.685], [2.866, 5.046, 21.871], [8.302, 0.186, 17.973], [8.115, 6.166, 22.15], [1.122, 6.312, 19.767], [4.616, 4.73, 23.686], [8.2, 6.411, 20.014], [2.864, 8.824, 23.259], [2.926, 6.32, 17.669], [0.944, 5.712, 17.619], [1.11, 2.282, 23.642], [4.618, 6.189, 19.994], [7.812, 3.813, 19.721], [9.935, 7.015, 17.675], [6.366, 7.578, 21.671], [6.391, 0.839, 18.178], [0.558, 1.244, 19.469], [3.076, 8.456, 14.168], [3.277, 3.04, 15.815], [0.383, 9.263, 14.365], [4.618, 7.532, 23.623], [0.62, 4.619, 15.891], [6.463, 5.501, 19.376], [2.864, 10.3, 21.876], [0.041, 1.984, 15.067], [4.796, 1.092, 20.099], [4.615, 6.164, 22.15], [9.618, 2.762, 19.604], [1.932, 0.354, 16.095], [1.28, 9.789, 11.924], [1.201, 7.215, 15.919], [8.181, 1.225, 19.967], [1.572, 8.521, 13.102], [6.613, 9.777, 12.753], [4.698, 7.889, 13.627], [5.846, 8.996, 16.992], [6.483, 7.417, 16.345], [4.382, 8.891, 19.866], [9.22, 4.793, 12.961], [8.533, 9.101, 19.088], [3.332, 1.387, 16.35], [0.899, 0.48, 14.707], [5.321, 4.177, 16.31], [1.872, 3.646, 14.139], [8.121, 3.666, 15.065], [5.986, 9.335, 14.365], [4.961, 7.091, 15.36]]}, "structure_after_r2SCAN": {"cell_angstrom": [10.5, 10.5, 29.0], "elements": "O O Si O Si O Si O O O O Si O Si O O Si O O O O O O Si O O O O Si O O O Si Si Si O O Si O O Si O Si O O Si Si O O Si O Si Si O Si Si O O O O O O O O O O O Si O O Si Si Hf O O Hf O Hf Hf O O O O O O Hf O Hf O O O O O Hf Hf O Hf Hf O O Hf Hf O O Hf Hf Hf O O Hf O Hf O O O O O O Hf Hf O O O Hf O Hf O O O O O O O O O O O O Hf O O O Hf Hf O O O O Al Al Al O Al O O O Al Al Pb Pb O O O", "tags": "1110001100010010101011111100111101111010010011000101000010111001101101012222221122122222112122221221112112112121112222121212112111211111211211211111111111111111111", "positions_angstrom": [[7.071, 2.714, 10.353], [3.184, 5.476, 10.169], [9.565, 5.28, 11.467], [10.055, 2.446, 9.102], [4.059, 4.326, 6.152], [10.076, 6.903, 7.943], [2.443, 6.833, 10.758], [6.551, 0.803, 12.055], [9.13, 8.247, 6.065], [6.52, 6.773, 7.907], [8.006, 0.011, 5.997], [4.573, 9.06, 10.538], [5.602, 4.932, 6.086], [1.937, 6.441, 5.844], [1.15, 7.142, 9.842], [5.473, 0.71, 6.734], [6.035, 5.617, 12.049], [7.048, 4.171, 8.139], [7.181, 6.752, 12.118], [9.766, 10.467, 7.85], [8.735, 0.704, 10.421], [5.543, 7.966, 9.913], [3.199, 8.265, 10.493], [3.809, 1.34, 9.541], [4.328, 2.912, 9.632], [9.708, 6.888, 11.636], [3.003, 5.303, 5.306], [2.064, 6.485, 7.469], [7.718, 1.618, 11.34], [6.562, 4.377, 13.02], [1.886, 3.359, 9.322], [4.738, 6.337, 12.636], [3.913, 1.186, 6.578], [8.32, 7.714, 11.475], [7.112, 4.199, 9.778], [5.049, 9.073, 12.108], [0.343, 4.432, 10.984], [9.46, 9.825, 6.36], [5.926, 5.054, 10.517], [7.665, 1.368, 8.191], [1.809, 9.397, 6.101], [8.111, 7.885, 9.874], [6.841, 5.403, 7.083], [6.835, 9.361, 8.11], [8.166, 9.065, 12.299], [0.59, 3.03, 10.194], [6.793, 7.977, 8.965], [0.389, 10.054, 5.576], [3.007, 0.001, 5.869], [6.169, 9.979, 15.692], [3.948, 2.685, 5.86], [3.29, 4.15, 9.198], [1.074, 7.456, 8.304], [0.328, 6.162, 5.539], [9.141, 1.09, 8.866], [9.542, 6.713, 6.417], [1.991, 1.045, 13.408], [3.537, 4.511, 7.632], [4.742, -0.019, 9.738], [4.858, 0.409, 15.871], [8.466, 4.918, 10.328], [3.166, 1.264, 8.024], [1.465, 8.93, 7.664], [0.642, 1.902, 11.362], [1.917, 6.862, 12.278], [2.218, 7.992, 5.339], [8.417, 2.434, 12.575], [8.03, 3.765, 13.419], [8.254, 5.712, 6.304], [2.91, 1.1, 10.851], [6.946, 0.243, 7.24], [1.688, 0.74, 11.828], [9.925, 8.587, 23.063], [2.921, 2.09, 21.494], [8.17, 4.494, 23.49], [8.174, 0.68, 21.975], [9.92, 2.092, 21.491], [4.672, 0.68, 21.978], [4.718, 10.056, 18.374], [3.111, 8.772, 17.463], [2.922, 7.338, 21.478], [1.173, 9.732, 23.495], [9.206, 1.742, 17.541], [8.176, 9.736, 23.496], [9.924, 4.811, 21.675], [6.424, 8.589, 23.067], [6.422, 10.065, 21.686], [1.175, 5.926, 21.958], [6.498, 5.957, 17.376], [8.108, 7.479, 15.506], [4.67, 9.736, 23.5], [10.466, 3.839, 18.105], [9.928, 7.338, 21.475], [2.924, 3.343, 23.076], [6.423, 3.347, 23.071], [8.171, 2.05, 23.447], [3.077, 7.275, 19.352], [9.922, 3.344, 23.073], [9.925, 10.065, 21.679], [3.178, 0.821, 17.975], [3.123, 7.507, 15.992], [9.951, 8.01, 15.796], [4.674, 2.048, 23.451], [5.584, 3.567, 18.372], [6.412, 2.055, 19.427], [1.173, 0.679, 21.973], [9.819, 7.478, 19.416], [1.206, 8.597, 19.213], [1.173, 7.29, 23.434], [9.714, 3.058, 16.11], [1.174, 4.488, 23.491], [1.394, 10.231, 18.066], [7.677, -0.004, 15.808], [10.175, 9.63, 16.939], [6.423, 4.812, 21.67], [8.176, 7.296, 23.429], [6.418, 2.091, 21.491], [2.925, 4.808, 21.677], [8.334, -0.058, 17.798], [8.174, 5.929, 21.956], [1.179, 6.055, 19.585], [4.675, 4.492, 23.492], [8.259, 6.175, 19.828], [2.923, 8.587, 23.066], [2.986, 6.087, 17.494], [1.003, 5.462, 17.479], [1.169, 2.045, 23.448], [4.671, 5.952, 19.81], [7.886, 3.576, 19.517], [9.979, 6.75, 17.5], [6.425, 7.341, 21.477], [6.437, 0.662, 17.975], [0.645, 0.994, 19.388], [3.105, 8.392, 14.083], [3.324, 2.846, 15.678], [0.403, 9.105, 14.245], [4.677, 7.295, 23.429], [0.701, 4.349, 15.752], [6.523, 5.276, 19.211], [2.923, 10.063, 21.682], [-0.064, 1.796, 14.866], [4.86, 0.863, 19.911], [4.674, 5.927, 21.956], [9.679, 2.514, 19.437], [1.861, 0.265, 16.006], [1.306, 9.694, 11.821], [1.235, 6.968, 15.732], [8.231, 0.986, 19.771], [1.611, 8.438, 13.019], [6.627, 9.739, 12.684], [4.737, 7.86, 13.556], [5.992, 8.825, 16.892], [6.53, 7.237, 16.21], [4.434, 8.656, 19.644], [9.196, 4.81, 12.986], [8.564, 8.861, 18.927], [3.328, 1.201, 16.234], [0.851, 0.327, 14.603], [5.355, 4.015, 16.169], [1.937, 3.472, 14.006], [8.092, 3.578, 15.036], [6.017, 9.166, 14.263], [4.997, 6.964, 15.246]]}, "run_times": ["melt and quench of 2 cells with the learned potential PET-MAD, 64 runs (163 atoms): 2,264 to 5,360 s each on 4 vCPUs (AMD EPYC, Intel Xeon).", "r²SCAN relaxation, 128 runs (163 atoms): 98 to 851 s each on 16 vCPUs (AMD EPYC, Intel Xeon).", "HSE06 single point, 4 runs (163 atoms): 408 to 839 s each on 16 vCPUs (AMD EPYC, Intel Xeon)."]}